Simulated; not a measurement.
{"formula": "Mg2ICl3", "space_group": "P-3m1", "property": "refractive index and optical absorption", "method": {"name": "r²SCAN+rVV10 by independent particles, moved to HSE06's gap, without excitons, local fields, phonons or spin–orbit coupling", "program": "dft", "known_error": "In our tests on 54 crystals with direct gaps over 1.2 eV, it missed the refractive index measured below the gap by 3% on average, while Abbe numbers were about a quarter too high, and absorption near the edge was often only half the measured."}, "notes": ["Local fields would lower the index and the absorption most for light polarised perpendicular to its layers. In our tests on four layered semiconductors, that index less the one within the layers was 0.2 to 0.6 too high, so a large birefringence may be half the real one, and a small one many times too small or of the wrong sign. If p, d or f levels of I form a band edge, spin–orbit coupling mixes them, which can shrink the spread between polarisations.", "The onsets rest on HSE06's gap, which is too narrow in such halides, and leave out excitons, which lower a real edge and so take back part of that error. In our tests on five, that gap lay from 1.5 eV under the measured edge of absorption to 0.3 above it.", "The remaining notes are on the crystal's structure and ground state.", "The gap of a halide in r²SCAN+rVV10 is typically 25 to 35% too narrow, by our tests.", "With spin–orbit coupling a gap in r²SCAN+rVV10 is usually too narrow, so it needn't be nearer the real one than the gap without."], "caution": "Some of these results are doubtful; see the notes after them.", "values": {"refractive_index_at_long_wavelengths": 1.79, "electronic_permittivity": 3.22, "refractive_index_at_589_nm": 1.82, "refractive_index_at_589_nm_by_polarisation": {"across c": 1.83, "along c": 1.82}, "birefringence_at_long_wavelengths": 0.008, "birefringence_at_589_nm": 0.008, "abbe_number": 38, "onset_of_direct_absorption_at_1_per_μm_eV": 5.85, "onset_above_band_gap_eV": 0.09, "onset_of_direct_absorption_at_10_per_μm_eV": 6.48, "direct_absorption_at_589_nm_per_μm": 0, "efficiency_of_an_ideal_solar_cell_0.5_μm_thick_by_direct_absorption_percent": 0.0}, "structure": {"cell": {"a": 7.484, "c": 6.416}, "sites": [["Mg", "1a", 0, 0, 0], ["Mg", "3e", 0.5, 0, 0], ["I", "2d", "1/3", "2/3", 0.292], ["Cl", "6i", 0.1678, 0.8322, 0.7966]], "relaxed_in": "r²SCAN+rVV10", "starting_structure": "a calculated one from the Alexandria database"}, "ground_state": {"method": "r²SCAN+rVV10", "program": "dft", "energy_above_hull_meV_per_atom": 25, "magnetic_order": "none"}, "notes_on_the_results": {"notes": ["Every transition is moved up by 0.46 eV, which makes the least direct gap 5.80 eV, as in HSE06. The band gap in HSE06 is 5.76 eV, and without phonons nothing is absorbed between the two.", "The transition across r²SCAN+rVV10's least direct gap, at Γ, is allowed: its Kane energy 2|p|²/m is 4.28 eV, as a mean over polarisations (6.4 across c and 0.00 along c). That is summed over the 4 transitions within about 0.03 eV of the lowest.", "Some polarisation reaches 1 per μm at 5.83 eV, and at 6.00 eV all of them do, a spread of 0.18 eV. By axis, it is first reached at 5.83 eV across c and 6.00 eV along c.", "Up to 13 eV, the mean ε₂, smoothed by 0.1 eV, has peaks of 4.6 at 7.9 eV and 7.3 at 8.9 eV.", "Spin–orbit coupling, which is left out, narrows the least direct gap by 0.26 eV, and may move the onsets by as much."]}, "run_times": {"this_property": ["HSE06 single point with band energies (12 atoms, 18 k-points, bands at 2 k-points): 21 s on 16 vCPUs (Intel Xeon).", "r²SCAN+rVV10 single point with independent-particle optics (12 atoms, 80 k-points, 115 bands, k·p interpolation between the k-points): 77 s on 4 vCPUs (Intel Xeon).", "r²SCAN+rVV10 single point with independent-particle optics (12 atoms, 80 k-points, 1 k-point for the optics, 32 empty bands): 32 s on 4 vCPUs (Intel Xeon).", "Together these used 13 vCPU-minutes."]}}